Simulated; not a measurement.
{"formula": "ZnIn2S4", "space_group": "Fd-3m", "property": "spin–orbit splittings at the band edges", "method": {"name": "r²SCAN with spin–orbit coupling", "program": "dft", "known_error": "In our tests on 11 semiconductors with no atom heavier than tellurium, r²SCAN's split-off energies were typically 5% under the measured ones (in Carrier and Wei, arXiv:cond-mat/0403409), while its gaps are usually too narrow, and its spin splittings have had only one test against measurement (Sakano et al., arXiv:1205.3005)."}, "notes": ["The bands, and so the gap, were made self-consistent with spin–orbit coupling, with no atom moved.", "The crystal has an inversion, which with time reversal keeps every level twofold, so no band's spins are split.", "Coordinates of k are in the reciprocal axes of the conventional cell.", "The remaining notes are on the crystal's structure and ground state.", "The gap in r²SCAN is typically 20 to 30% too narrow, by our tests."], "structure": {"origin_choice": 2, "cell": {"a": 10.641}, "sites": [["Zn", "8a", 0.125, 0.125, 0.125], ["In", "16d", 0.5, 0.5, 0.5], ["S", "32e", 0.2541, 0.2541, 0.2541]], "relaxed_in": "r²SCAN", "starting_structure": "a calculated one from the Materials Project"}, "values": {"r²SCAN_gap_without_the_coupling_eV": 1.87, "r²SCAN_gap_with_the_coupling_eV": 1.87, "valence_top_at": "near k = (0.56, 0.56, 0)", "conduction_bottom_at": "Γ", "valence_spin_splitting_meV": 0, "valence_spin_splitting_coefficient_α_eV_Å": 0, "conduction_spin_splitting_meV": 0, "conduction_spin_splitting_coefficient_α_eV_Å": 0}, "measured": ["Measured: band gap 2.4 eV (spinel, 80 K, photoluminescence and resonant Raman)."], "ground_state": {"method": "r²SCAN", "program": "dft", "energy_above_hull_meV_per_atom": 0, "magnetic_order": "none"}, "notes_on_the_results": {"notes": ["Without the coupling, neither edge is a threefold level that lies clear of the other bands, so no split-off energy is given."]}, "run_times": {"this_property": ["r²SCAN+SOC single point with band energies (14 atoms, 3×3×3 k-mesh, with a search for the band edges): 1.7 min on 16 vCPUs (Intel Xeon)."]}}